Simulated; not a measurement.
{"formula": "Mg3ZnSn3", "space_group": "Cmmm", "property": "electric field gradients and quadrupole couplings", "method": {"name": "r²SCAN", "program": "dft", "known_error": "In our tests on 74 crystals, 83 quadrupole couplings of various elements lay typically 10% from the measured ones, and within 25% four times in five, though small ones can be far off."}, "notes": ["The gradients are for atoms at rest. Vzz is the tensor's principal value of largest size. A coupling is the size of eQVzz/h, for the isotope's tabulated quadrupole moment Q (Stone, IAEA, INDC(NDS)-0833, 2021). A site's number counts its element's sites in the structure's order.", "Spin–orbit coupling is left out, which can move the gradients at and beside Sn. In our tests it moved some heavy elements' by next to nothing, and Bi's in Bi₂Se₃ by over half.", "The remaining notes are on the crystal's structure and ground state.", "r²SCAN puts grey tin, the reference for Sn, about 0.1 eV per atom too far below white tin, the metal (against the real difference in Mehl et al., arXiv:2010.07168). So a metal's formation energy can be about 0.1 eV too high for each Sn atom, as our fit to measured intermetallics also finds, with a wide scatter. That changes its energy above the hull only where elemental Sn is a competing phase."], "caution": "Some of these results are doubtful; see the notes after them.", "structure": {"cell": {"a": 8.794, "b": 9, "c": 8.261}, "sites": [["Mg", "4k", 0, 0, 0.2156], ["Mg", "8m", 0.25, 0.25, 0.2347], ["Zn", "4i", 0, 0.2593, 0], ["Sn", "4g", 0.2896, 0, 0], ["Sn", "4h", 0.258, 0, 0.5], ["Sn", "4j", 0, 0.249, 0.5]], "relaxed_in": "r²SCAN", "starting_structure": "a calculated one from the Alexandria database"}, "values": {"sites": {"Mg1": {"Vzz_1e21_V_per_m2": 0.48, "asymmetry": 0.85, "isotope": "25Mg", "quadrupole_coupling_size_MHz": 2.32, "highest_NQR_line_MHz": 0.628}, "Mg2": {"Vzz_1e21_V_per_m2": 0.24, "asymmetry": 0.47, "isotope": "25Mg", "quadrupole_coupling_size_MHz": 1.17, "highest_NQR_line_MHz": 0.337}, "Zn": {"Vzz_1e21_V_per_m2": 0.99, "asymmetry": 0.55, "Vzz_axis": "along c", "isotope": "67Zn", "quadrupole_coupling_size_MHz": 2.91, "highest_NQR_line_MHz": 0.828}, "Sn1": {"Vzz_1e21_V_per_m2": 8.69, "asymmetry": 0.68}, "Sn2": {"Vzz_1e21_V_per_m2": -8.94, "asymmetry": 0.54}, "Sn3": {"Vzz_1e21_V_per_m2": null}}}, "ground_state": {"method": "r²SCAN", "program": "dft", "energy_above_hull_meV_per_atom": 151, "magnetic_order": "none"}, "notes_on_the_results": {"notes": ["In 10²¹ V/m², Vzz comes out as +6.14 (asymmetry 0.58) at Sn3. That isn't given as a value, since it changes much with the k-points.", "At Mg1, Mg2, Sn1 and Sn2, a coarser mesh of k-points may change the gradient by up to a quarter, or by 0.04 × 10²¹ V/m² where it is small.", "Where the asymmetry is near 1, Vzz's sign and axis say little."]}, "run_times": {"this_property": ["r²SCAN single point with electric field gradients, 2 runs (14 atoms): 6 s (256 k-points) and 11 s (576 k-points) on 16 vCPUs (AMD EPYC)."]}}